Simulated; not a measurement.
{"formula": "MnCoAs", "space_group": "P-62m", "property": "magnetic ground state among collinear orders", "method": {"name": "r²SCAN", "program": "dft", "known_error": "On metals of V to Ni other than oxides and halides in our tests, it told rightly whether a magnet has a net moment or is an antiferromagnet in 82 of 96, made strong magnets' net moments 14% too large on average, and gave moments to 13 of 22 that have no magnetic order. Its competing phases and elements may have used any of our builds. Put on one zero, their energies agreed within 0.13 meV per atom in nine of ten, but about one magnetic run in fifty ended in another state."}, "notes": ["The moments are spins alone, and a site's is that within a sphere whose radius is about 0.4 of its atom's shortest bond.", "A label such as As1 counts that element's sites, in the structure's order.", "Moments that are too large can reverse the polarisation's sign, as they do in iron.", "r²SCAN puts the magnetic metals Cr, Fe and Co too low in energy beside many of their compounds, so one that has been made can seem unstable, most of all where that element is among its competing phases.", "In our tests r²SCAN made most magnetic metals' net moments too large, a few by over half. A weak moment can be several times too large, and even a large one may not be real.", "r²SCAN's large moments on Mn made several metals' volumes over 5% too large in our tests."], "caution": "Some of these results are doubtful; see the notes after them.", "structure": {"cell": {"a": 6.107, "c": 3.663}, "sites": [["Mn", "3f", 0.4232, 0, 0], ["Co", "3g", 0.7538, 0, 0.5], ["As", "1a", 0, 0, 0], ["As", "2d", "1/3", "2/3", 0.5]], "relaxed_in": "r²SCAN", "starting_structure": "a calculated one from the Open Quantum Materials Database"}, "values": {"magnetic_order": "ferromagnetic", "kind_of_order_is_decided_in_this_method": true, "net_moment_μB_per_formula_unit": 4.31, "magnetisation_T": 1.27, "site_moments_μB": {"Mn": 3.67, "Co": 0.73, "As1": -0.05, "As2": -0.06}, "spin_polarisation_at_fermi_level_percent": -5, "list_of_orders": [{"order": "parallel spins", "energy_meV_per_magnetic_atom": 0}, {"order": "parallel spins with other moments on Co", "energy_meV_per_magnetic_atom": 13.9}, {"order": "spins opposed in none of the Mn–Mn pairs at 3.16 Å, all at 3.67 Å and none at 4.48 Å", "energy_meV_per_magnetic_atom": 14.8}, {"order": "spins opposed in 2/3 of the Mn–Mn pairs at 3.16 Å, none at 3.67 Å and none at 4.48 Å", "energy_meV_per_magnetic_atom": 33}]}, "ground_state": {"method": "r²SCAN", "program": "dft", "energy_above_hull_meV_per_atom": 50}, "notes_on_the_results": {"notes": ["By their coarse meshes of k-points, the list's energies can be several meV off.", "The polarisation is averaged over about 0.1 eV, and is negative since it favours the minority spin.", "The crystal lies 50 meV per atom above another structure of this formula, one built by analogy in space group P4/nmm.", "Another structure of this formula, one from the Materials Project in space group Pnma, lies 13 meV per atom below the crystal.", "This is the lowest state found from ten collinear starts. The list's distances and energies, per Mn or Co atom, are from rougher runs with fewer k-points, on the structure relaxed from parallel spins. With the two compared states relaxed and with the full k-points, the best other state lies 8.9 meV per Mn or Co atom higher. The list leaves out further states, from +42 up."]}}